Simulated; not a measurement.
{"formula": "Al6C3N2", "space_group": "R-3m", "property": "point defect", "of": {"defect": "N on Al's site", "site": ["Al", "6c", 0, 0, 0.1893]}, "method": {"name": "HSE06 supercell at one k-point, with the atoms held where r²SCAN left them after a search in PBEsol, and corrected for its size", "program": "VASP 6.6.1, with our DFT code for the band gap and the permittivities, and pydefect 0.10.1 for the correction", "known_error": "This sort of defect wasn't checked systematically, but donors' levels deeper than 0.1 eV were 0.3 eV from measured ones on average, and anion vacancies' 0.5 eV; those tests had no host whose gap r²SCAN closes."}, "notes": ["Only the nearest neighbours are listed, so longer bonds may be left out."], "caution": "Some of these results are doubtful; see the notes after them.", "structure": {"cell": {"a": 3.257, "c": 40.257}, "sites": [["Al", "6c", 0, 0, 0.0873], ["Al", "6c", 0, 0, 0.1893], ["Al", "6c", 0, 0, 0.3087], ["C", "3a", 0, 0, 0], ["C", "6c", 0, 0, 0.1349], ["N", "6c", 0, 0, 0.2636]], "relaxed_in": "r²SCAN", "starting_structure": "a measured one from the Crystallography Open Database"}, "values": {"host_band_gap_eV": 0.41, "stable_charges": [1, 0], "further_charges_may_be_stable": true, "transition_levels": [{"charges": "+1/0", "above_valence_band_eV": null, "below_conduction_band_eV": null}]}, "ground_state": {"method": "r²SCAN", "program": "our DFT code", "energy_above_hull_meV_per_atom": 101, "magnetic_order": "none"}, "notes_on_the_results": {"notes": ["Charges from +2 to 0 were calculated, in a supercell of 99 atoms whose images lie 9.8 Å apart. There, at one mean-value k-point, away from Γ, VASP relaxed twelve defect structures with PBEsol, and then, with r²SCAN, the best at each charge that the defect held. A relaxation stops, often at its first step in the second functional, once it is predicted to gain under 4 meV more in the first or 8 meV in the second, and that gain is counted. One that runs out of steps may have up to 50 meV left. The size correction (after Kumagai and Oba) uses a static permittivity of 12.2 to 13.2 by axis, from our DFT code's perturbation theory with r²SCAN. That functional gives this crystal next to no gap, so the permittivity is a rough one, from a coarse k-mesh that avoids the points of high symmetry, and with the response to a field in HSE06. Of three sites it is on the one that is lowest at a charge of +2, by 1.38 and 1.94 eV in PBEsol. Its other charges were started only there, and on another site its levels may differ.", "VASP then ran HSE06 on three of the defect's structures and on the perfect cell, with the atoms held. Those are the states that were stable in r²SCAN or might become so, and the hybrid hasn't tested any other charge. The valence-band top is the perfect cell's highest level, moved by r²SCAN's step from its k-point to the true top, and the gap of 0.4 eV is HSE06's by our DFT code.", "As the Fermi level rises through the gap, the defect's charge goes from +1 to 0. (+1/0) isn't settled: at a charge of 0, a further electron may well be held like the one before it, but this method can't show by how much. It isn't known whether the defect can turn negative.", "Counting from the valence-band top, the study from r²SCAN's energies, in the same gap, has (+1/0) not settled.", "At a charge of +1, with one unpaired electron and 67% of the atoms' spin on one N, it has 3 C at 1.50 Å, where Al had 4 C at 1.92 to 2.19 Å (of which 1 C is now 2.80 Å away), and lies 0.4 Å off the site.", "In HSE06 some of the charge is in a band at a charge of 0, so that state is left out.", "Not every starting structure settled in the search for a distortion that traps an electron at a charge of +2, so a lower state at a charge of +1 may have been missed.", "These further numbers aren't settled. A state at a charge of 0 isn't counted, since some of the charge is in a band. If it is counted, then by HSE06's own states, at +2, +1 and 0, (+1/0) lies 0.34 eV inside the conduction band. The energy of so spread an electron depends on the cell. At its one k-point, the perfect crystal's lowest empty level lies 0.56 eV above the conduction-band bottom, and the electron gains up to 0.12 eV by exchange with itself.", "In r²SCAN the crystal's bands meet or nearly do, so its step to the valence-band top is rough.", "The remaining notes are on the crystal's structure and ground state.", "The ground state's bands, in r²SCAN, touch or overlap only slightly, and that functional can close a real gap."]}, "run_times": {"this_property": ["Our DFT code, r²SCAN single point (11 atoms, 100 k-points): 5 s on 4 vCPUs (AMD EPYC).", "Our DFT code, HSE06 single point (11 atoms, 128 k-points): 14 s on 16 vCPUs (AMD EPYC).", "Our DFT code, r²SCAN single point with band energies (11 atoms, 196 k-points, bands at 4 k-points): 6 s on 4 vCPUs (AMD EPYC).", "Our DFT code, r²SCAN DFPT permittivity and Born charges with their ground state (11 atoms, 100 k-points): 41 s on 16 vCPUs (AMD EPYC).", "Our DFT code, HSE06 DFPT permittivity and Born charges with their ground state (11 atoms, 100 k-points): 31 min on 16 vCPUs (AMD EPYC).", "Our DFT code, r²SCAN DFPT Γ-point phonons with their ground state (11 atoms, 100 k-points): 2.1 min on 16 vCPUs (AMD EPYC).", "pydefect, finite-size charge corrections, 16 runs: 1 to 3 s each on 4 vCPUs (AMD EPYC), summing to 40 s.", "Its runs, timed or not, include those on the perfect crystal, and the semilocal search for the defect's structures."]}}